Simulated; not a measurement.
{"formula": "BiCu3O2(SeO3)2Cl", "space_group": "Pmn2_1", "property": "relaxed structure and ground state", "method": {"name": "BLYP", "program": "dft", "in_general": "The crystal is relaxed with density functional theory in a plane-wave PAW code, using BLYP, a GGA functional, with spin. DFT starts from a learned potential's guess (PET-MAD or PET-OMat) where that lies near the starting structure, and from the starting structure too where the guess goes far. A few collinear magnetic orders are tried wherever a moment survives, and the relaxation keeps the starting symmetry unless such an order lowers it. All this is at 0 K, for perfectly ordered crystals, without zero-point energy, spin–orbit coupling, a Hubbard U or long-range dispersion forces.", "caveats": ["Spin–orbit coupling, which is left out, may narrow or close this gap. In our tests on 266 insulators with bismuth, pooled over methods from PBE and r²SCAN to hybrids and G₀W₀, it took 0.45 eV off the gap in the median, and up to 1.7."]}, "caution": "Some of these results are doubtful; see the notes after them.", "structure": {"cell": {"a": 6.525, "b": 7.541, "c": 9.933}, "sites": [["Bi", "2a", 0, 0.2379, 0], ["Cu", "2a", 0, 0.7958, 0.0016], ["Cu", "4b", 0.2422, 0.0094, 0.2587], ["Se", "2a", 0, 0.618, 0.6947], ["Se", "2a", 0, 0.6215, 0.3062], ["Cl", "2a", 0, 0.163, 0.4646], ["O", "2a", 0, 0.5958, 0.8666], ["O", "2a", 0, 0.5971, 0.134], ["O", "2a", 0, 0.9885, 0.867], ["O", "2a", 0, 0.9915, 0.137], ["O", "4b", 0.2086, 0.7598, 0.6646], ["O", "4b", 0.2109, 0.7627, 0.3335]], "relaxed_in": "BLYP", "starting_structure": "a measured one from the Crystallography Open Database", "before_relaxation": {"space_group": "Pmmn", "origin_choice": 2, "cell": {"a": 6.354, "b": 9.63, "c": 7.22}, "sites": [["Bi", "2a", 0.25, 0.25, 0.2416], ["Cu", "2a", 0.25, 0.25, 0.7922], ["Cu", "4c", 0, 0, 0], ["Se", "4e", 0.25, 0.557, 0.6096], ["Cl", "2b", 0.25, 0.75, 0.1488], ["O", "4e", 0.25, 0.1113, 0.9941], ["O", "4e", 0.25, 0.1173, 0.5872], ["O", "8g", 0.0409, 0.5836, 0.7552]]}}, "values": {"volume_Å3_per_atom": 16.29, "density_g_per_cm3": 4.9, "formation_energy_eV_per_atom": -0.812, "band_gap_eV": 0.52, "least_direct_gap_eV": 0.58, "magnetic_order": "antiferromagnetic", "net_spin_moment_μB_per_formula_unit": 0.0, "largest_atomic_spin_moment_μB": 0.57}, "measured": ["The calculation began from the structure of COD 9001309 (Pring et al., American Mineralogist 75, 1421, 1990)."], "notes_on_the_results": {"notes": ["Relaxed BiCu₃O₂(SeO₃)₂Cl: space group Pmn2_1, 30 atoms in the primitive cell, 16.29 Å³ per atom, 4.90 g/cm³", "The crystal began in space group Pmmn with 30 atoms in the primitive cell, and lost some of that symmetry.", "Neighbours: Bi has 8 O (6 at 2.30 to 2.51 and 2 at 3.01 to 3.02 Å). Cu1 has 4 O at 1.97 to 2.02 Å, 2 Cu at 3.29 Å and 2 Cl at 3.30 Å [CuO₄ square, angles 83 to 96°]. Cu2 has 4 O (1 at 1.99, 2 at 2.00 and 1 at 2.01 Å) and 1 Cl at 2.83 Å [CuO₄Cl square pyramid]. Se1 and Se2 have 3 O at 1.72 to 1.76 Å [SeO₃ trigonal pyramid]. Cl has 4 Cu (2 at 2.83 and 2 at 3.30 Å, the nearest two 68° apart). O1 and O2 have 1 Se at 1.72 Å, 1 Cu at 1.99 to 2.02 Å (Se–O–Cu 125 to 126°) and 1 Bi at 3.01 to 3.02 Å. O3 and O4 have 3 Cu at 1.97 to 2.00 Å and 1 Bi at 2.30 Å. O5 and O6 have 1 Se at 1.76 Å, 1 Cu at 2.00 to 2.01 Å (Se–O–Cu 125 to 126°) and 1 Bi at 2.51 Å. The shortest Cu–Cu distance is 3.16 Å, Cu–Se 3.30 Å and Bi–Cu 3.33 Å.", "The strongest bonds, judged by their lengths, form layers, and the shortest contact between those is Bi–O at 3.01 Å.", "Formation energy: −0.812 eV per atom, from rhombohedral Bi (space group R-3m), fcc Cu (space group Fm-3m), trigonal Se (space group P3_121), Cl₂ molecules and O₂ molecules.", "Magnetism: antiferromagnetic, with no net moment. Spins are parallel out to 3.36 Å, and opposed in all of the Cu1–Cu2 pairs at 3.41 Å. The spins form (001) layers 2.6 Å apart, two up and two down. The moments within atomic spheres, whose radii are about 0.4 of each atom's shortest bond and so grow with it, are Cu1 ±0.56, Cu2 ±0.57, O3 ±0.24, O4 ±0.07, O1 ±0.06, O2 ±0.04, O6 ±0.05, O5 ±0.06 μB.", "This is the lowest state found from 19 collinear starts. On the structure relaxed from parallel spins, rougher runs with fewer k-points give the states these energies in meV per Cu, by the share of Cu–Cu pairs that are opposed: none at 3.26 Å, half at 3.34 Å, 2/3 at 6.68 Å and none at 7.42 Å, −1.4; none at 3.26 Å, half at 3.34 Å, 1/3 at 6.68 Å and none at 7.42 Å, −1.3; this order (none at 3.26 Å, half at 3.34 Å, 2/3 at 6.68 Å and all at 7.42 Å), −1.3; none at 3.26 Å, none at 3.34 Å, 2/3 at 6.68 Å and all at 7.42 Å, −0.1; parallel, 0; all at 3.26 Å, half at 3.34 Å, 2/3 at 6.68 Å and none at 7.42 Å, +8.3. With each relaxed and with the full k-points, this state lies 6.3 meV per Cu below parallel spins. The order that is lowest in the list has no final run to set against this one, so the pattern of the opposed spins is in doubt. The list leaves out further states, from +2.8 up.", "By our own fit to the orders' energies, the couplings compete. So a non-collinear order, which this search leaves out, is likely to be lower on the undistorted crystal, although this order's distortion can make up for that.", "Band gap (BLYP): 0.52 eV, indirect, from Γ to the zone-boundary point k = (0, 0.5, 0.5). The least direct gap is 0.58 eV, at the zone-boundary point k = (0, 0.5, 0.5). Spin–orbit coupling, which is left out, may narrow or close this gap. In our tests on 266 insulators with bismuth, pooled over methods from PBE and r²SCAN to hybrids and G₀W₀, it took 0.45 eV off the gap in the median, and up to 1.7. Here k is in the reciprocal axes of the conventional cell."], "on_the_method": {"caveats": ["The order that is lowest in the list has no final run to set against this one, so the pattern of the opposed spins is in doubt."]}}, "run_times": {"this_calculation": ["The learned potential PET-MAD, first guess at the structure, which DFT may not use (30 atoms): 13 s on 4 vCPUs (AMD EPYC).", "BLYP single point, 12 runs (30 atoms): from 13 s (24 k-points, light settings) to 59 s (24 k-points, spin-polarised, light settings) on 4 vCPUs, summing to 8.7 min.", "BLYP single point, 10 runs (spin-polarised): from 14 s (30 atoms, 24 k-points, light settings) to 47 s (60 atoms, 12 k-points, light settings) on 16 vCPUs, summing to 3.9 min.", "BLYP relaxation, 4 runs (30 atoms, spin-polarised): from 29 s (80 k-points, 2 steps) to 4.2 min (80 k-points, 9 steps) on 16 vCPUs, summing to 6.1 min.", "BLYP single point with band energies, 3 runs (30 atoms, 80 k-points, spin-polarised): from 78 s (bands at 10 k-points) to 93 s (bands at 96 k-points) on 16 vCPUs, summing to 4.2 min.", "Together these used 4.4 vCPU-hours."]}}